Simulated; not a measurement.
{"formula": "Rb2CrI4", "space_group": "I4/mmm", "property": "band gap", "method": {"name": "HSE06, without phonons or spin–orbit coupling", "program": "dft", "known_error": "In our tests HSE06 and r²SCAN disagreed on which magnets are half-metals, as on Co₂MnSi and Co₂FeSi, and we have no test of one spin's gap against measurement."}, "notes": ["HSE06 exaggerates a metal's splitting of the spins, and can make a half-metal of one that really has no such gap, or no moments.", "The calculation keeps the crystal's symmetry, so it could miss a gap that needs orbitals or charges to order, or atoms to pair.", "The remaining notes are on the crystal's structure and ground state.", "r²SCAN+U+rVV10 can choose the wrong magnetic order, or give one to a crystal that really has none."], "caution": "Some of these results are doubtful; see the notes after them.", "structure": {"cell": {"a": 5.714, "c": 17.737}, "sites": [["Rb", "4e", 0, 0, 0.3628], ["Cr", "2a", 0, 0, 0], ["I", "4c", 0, 0.5, 0], ["I", "4e", 0, 0, 0.1594]], "relaxed_in": "r²SCAN+U+rVV10 (U = 1 eV on Cr)", "starting_structure": "a calculated one from the Alexandria database"}, "values": {"band_gap_eV": 0.0, "gap_of_one_spin_eV": 4.56, "sizes_of_the_largest_moments_within_atomic_spheres_μB": {"Cr": 3.81}}, "ground_state": {"method": "r²SCAN+U+rVV10", "program": "dft", "energy_above_hull_meV_per_atom": 26, "band_gap_eV": 0.0, "band_gap_with_spin_orbit_eV": 0.0, "magnetic_order": "ferromagnetic", "kind_of_order_is_decided_in_this_method": false}, "notes_on_the_results": {"notes": ["Those differ slightly, which adds to the error of any difference between the runs, and can by itself fail a check.", "It is a half-metal in HSE06: the minority spin has a gap of 4.56 eV, with the Fermi level about 2.1 eV above the gap's lower edge.", "In r²SCAN+U+rVV10 it is a half-metal too.", "The remaining notes are on the crystal's structure and ground state.", "The magnetic order is undecided, since the lowest states are too close to rank with confidence.", "The Cr ions lie on a symmetry axis and, by a rough count from the net moment, may have their d level partly filled, and no run started from a Jahn–Teller distortion that alternates from ion to ion. So r²SCAN+U+rVV10 could have missed a gap that needs such a distortion, or an order of the orbitals or charges.", "The crystal comes out as a metal with its U, which suits insulators: a U favours moments, and an order of charges or orbitals that would open a gap can be missed."]}, "run_times": {"this_property": ["HSE06 single point with band energies (7 atoms, 75 k-points, bands at 6 k-points, spin-polarised): 48 s on 16 vCPUs (Intel Xeon).", "HSE06 single point with band energies (7 atoms, 75 k-points, bands at 6 k-points, spin-polarised): 31 s on 32 vCPUs (Intel Xeon).", "PBEsol+U single point, 4 runs (7 atoms, 9 k-points, spin-polarised): 5 to 10 s each on 4 vCPUs (Intel Xeon), summing to 29 s.", "PBEsol+U search for the lowest filling of the orbitals (7 atoms, 9 k-points, spin-polarised, light settings): 18 s on 4 vCPUs (Intel Xeon).", "PBEsol+U single point, 2 runs (7 atoms, 9 k-points, spin-polarised): 7 to 48 s each on 4 vCPUs (Intel Xeon).", "Together these used 36 vCPU-minutes."]}}